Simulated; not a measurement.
{"formula": "U4FeGa12", "space_group": "Im-3m", "property": "altermagnetism and spin splitting", "method": {"name": "r²SCAN", "program": "dft", "known_error": "Its classing of a given order agreed with a second analysis for all 137 antiferromagnets in our tests, so it is as sure as the calculated order and structure."}, "notes": ["The values leave out spin–orbit coupling.", "The remaining notes are on the crystal's structure and ground state.", "A partly filled 5f shell has several states in r²SCAN, and a calculation can end in one that is up to 0.1 eV per atom above the lowest, with another gap and another ranking of the magnetic orders. In our tests, r²SCAN's volumes for metals with moments on uranium ran from 4% too small to 7% too large.", "The moments on uranium are the spins alone, without the orbital moment, which opposes the spin and is usually as large or larger. The real moments on uranium, and their order, may be quite different, and in many such metals they vanish.", "DFT can miss strong correlation in the 5f bands of uranium, so the real states at the Fermi level may be quite different.", "r²SCAN can give a metal moments that are too large, or that the real one lacks, and can choose the wrong order."], "structure": {"cell": {"a": 8.577}, "sites": [["U", "8c", 0.25, 0.25, 0.25], ["Fe", "2a", 0, 0, 0], ["Ga", "12d", 0.25, 0, 0.5], ["Ga", "12e", 0.2854, 0, 0]], "relaxed_in": "r²SCAN", "starting_structure": "a calculated one from the Materials Project"}, "values": {"is_altermagnet": false, "largest_spin_moment_within_a_sphere_μB": 2.36}, "ground_state": {"method": "r²SCAN", "program": "dft", "energy_above_hull_meV_per_atom": 0, "magnetic_order": "antiferromagnetic"}, "notes_on_the_results": {"notes": ["In the calculated order, spins are opposed in half of the Fe–U pairs at 3.71 Å and in all of the U–U pairs at 4.29 Å. The real crystal's pattern can be another.", "It isn't an altermagnet, since a translation takes one spin's atoms to the other's, which makes the two spins' bands the same at every k-point. None of the orders that were searched is one."]}}